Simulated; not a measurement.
{"formula": "TaGe2", "space_group": "P4/nmm", "property": "relaxed structure and formation energy", "method": {"name": "r²SCAN", "program": "dft", "known_error": "On alloys and other crystals with few anions or none in our tests, it missed measured formation enthalpies by 0.05 eV per atom and volumes by 1.5% on average. Its competing phases and elements may have used any of our builds. Put on one zero, their energies agreed within 0.13 meV per atom in nine of ten, but about one magnetic run in fifty ended in another state."}, "notes": ["A learned potential took the relaxation's first steps, and DFT finished it. No distortion of lower symmetry was looked for, except any that an order of spins or orbitals brings, so the crystal may be unstable against one.", "The values with spin–orbit coupling rest on a further run, with no atom moved. All the others leave it out.", "The hull is built from a list of measured and predicted phases of these elements, in the same method. Most of those were relaxed by a learned potential and then loosely by DFT, which in a few left the potential's cell as it was.", "In our tests the cohesive energies of 22 transition metals missed by 0.4 eV per atom on average, and a compound carries its elements' errors in proportion.", "The states at the Fermi level are averaged over about 0.1 eV.", "A label such as Ge1 counts that element's sites, in the structure's order.", "The formation energy is relative to bcc Ta and diamond Ge."], "structure": {"origin_choice": 2, "cell": {"a": 3.545, "c": 8.064}, "sites": [["Ta", "2c", 0.25, 0.25, 0.2575], ["Ge", "2a", 0.75, 0.25, 0], ["Ge", "2c", 0.25, 0.25, 0.6007]], "relaxed_in": "r²SCAN", "before_relaxation": {"source": "a calculated one from the Alexandria database", "space_group": "P4/nmm", "origin_choice": 2, "cell": {"a": 3.573, "c": 8.111}, "sites": [["Ta", "2c", 0.25, 0.25, 0.2572], ["Ge", "2a", 0.75, 0.25, 0], ["Ge", "2c", 0.25, 0.25, 0.6007]]}}, "values": {"formation_energy_eV_per_atom": -0.132, "energy_above_hull_meV_per_atom": 91, "cohesive_energy_eV_per_atom": 5.37, "band_gap_eV": 0.0, "states_at_fermi_level_per_eV_per_atom": 0.34, "unenhanced_sommerfeld_coefficient_mJ_per_K2_per_mol_of_atoms": 0.79, "density_g_per_cm3": 10.69, "volume_Å3_per_atom": 16.89, "magnetic_order": "none", "formation_energy_with_spin_orbit_eV_per_atom": -0.131, "band_gap_with_spin_orbit_eV": 0.0, "states_at_fermi_level_with_spin_orbit_per_eV_per_atom": 0.34, "dimensions_of_bonding": 3, "is_polar": false, "nearest_neighbours_Å": {"Ge–Ge": 2.51, "Ta–Ge": 2.73}, "neighbours": {"Ta": "9 Ge (4 at 2.73, 4 at 2.76 and 1 at 2.77 Å)", "Ge1": "4 Ge at 2.51 Å and 4 Ta at 2.73 Å", "Ge2": "5 Ta (4 at 2.76 and 1 at 2.77 Å) and 4 Ge at 2.99 Å"}, "shortest_distances_of_other_pairs_Å": {"Ta–Ta": 3.55}, "lowest_mixture_of_other_formulas": [{"formula": "Ta5Ge3", "space_group": "I4/mcm", "share_of_atoms": 0.533, "formation_energy_eV_per_atom": -0.418, "structure_is_from": "our own calculations"}, {"formula": "Ge", "share_of_atoms": 0.467}], "energy_above_that_mixture_meV_per_atom": 91}, "measured": ["Measured on TaGe2 (phase not stated): band gap 0 eV (metallic, no gap).", "Measured on TaGe2 (C40, P6222): band gap 0 eV (a metal, no gap).", "Measured on TaGe2 (CrSi2 type, P6222): density 11.392 g/cm³ (X-ray density).", "Measured on TaGe2 (CrSi2 type, P6222): density 11.28 g/cm³ (pycnometric).", "Measured on TaGe2 (P6222): volume 15.79 Å³/atom (diffraction)."], "notes_on_the_results": {"notes": ["Another structure of this formula, a measured one (COD 1528656) in space group P6_222, lies 65 meV per atom below the crystal. That structure has a formation energy of −0.197 eV per atom and 16.0 Å³ per atom, and is listed with 9 atoms in its primitive cell. On its own mesh of k-points, that structure's gap is zero in r²SCAN.", "No lower state came from starting with parallel spins."]}, "run_times": {"relaxation_and_ground_state": ["The learned potential PET-MAD, first guess at the structure, which DFT may not use (6 atoms): 14 s on 4 vCPUs (Intel Xeon).", "r²SCAN single point, 5 runs (6 atoms): from 8 s (100 k-points, spin-polarised) to 16 s (294 k-points, spin-polarised, light settings) on 4 vCPUs (AMD EPYC), summing to 57 s.", "r²SCAN relaxation (6 atoms, 384 k-points, 5 steps): 13 s on 4 vCPUs (AMD EPYC).", "r²SCAN single point with band energies (6 atoms, 432 k-points, bands at 214 k-points): 29 s on 4 vCPUs (AMD EPYC).", "r²SCAN single point with density of states (6 atoms, 216 k-points, 1,728-point k-mesh for the density of states): 13 s on 4 vCPUs (AMD EPYC).", "r²SCAN+SOC single point with density of states (6 atoms, 216 k-points, 1,728-point k-mesh for the density of states): 18 s on 16 vCPUs (Intel Xeon).", "Together these used 13 vCPU-minutes."]}}